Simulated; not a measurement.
{"formula": "AuNbSe2", "space_group": "P6_3/mmc", "property": "relaxed structure and formation energy", "method": {"name": "r²SCAN", "program": "our DFT code", "known_error": "On compounds other than oxides and halides in our tests, it missed measured formation enthalpies by 0.06 eV per atom and volumes by 1.6% on average. Its competing phases and elements may have used any of our builds. Put on one zero, their energies agreed within 0.13 meV per atom in nine of ten, but about one magnetic run in fifty ended in another state."}, "notes": ["A learned potential took the relaxation's first steps, and DFT finished it. No distortion of lower symmetry was looked for, except any that an order of spins or orbitals brings, so the crystal may be unstable against one.", "The values with spin–orbit coupling rest on a further run, with no atom moved. All the others leave it out. In our tests on six compounds, our DFT code and VASP differed by 0.01 eV per atom on average in the coupling's effect on the formation energy.", "The hull is built from a list of measured and predicted phases of these elements, in the same method. Most of those were relaxed by a learned potential and then loosely by DFT, which in a few left the potential's cell as it was.", "In our tests the cohesive energies of 22 transition metals missed by 0.4 eV per atom on average, and a compound carries its elements' errors in proportion.", "The formation energy is relative to fcc Au, bcc Nb and trigonal Se.", "Our list of phases has no other structure of this formula, so none was compared."], "caution": "Some of these results are doubtful; see the notes after them.", "structure": {"cell": {"a": 3.486, "c": 16.28}, "sites": [["Au", "2a", 0, 0, 0], ["Nb", "2c", "1/3", "2/3", 0.25], ["Se", "4e", 0, 0, 0.1499]], "relaxed_in": "r²SCAN", "before_relaxation": {"source": "a calculated one from the Alexandria database", "space_group": "P6_3/mmc", "cell": {"a": 3.492, "c": 16.498}, "sites": [["Au", "2a", 0, 0, 0], ["Nb", "2c", "1/3", "2/3", 0.25], ["Se", "4e", 0, 0, 0.1502]]}}, "values": {"formation_energy_eV_per_atom": -0.69, "energy_above_hull_meV_per_atom": 64, "cohesive_energy_eV_per_atom": 4.42, "band_gap_eV": 0.0, "states_at_fermi_level_per_eV_per_atom": 0.1, "unenhanced_sommerfeld_coefficient_mJ_per_K2_per_mol_of_atoms": 0.24, "density_g_per_cm3": 8.68, "volume_Å3_per_atom": 21.42, "magnetic_order": "none", "formation_energy_with_spin_orbit_eV_per_atom": -0.677, "band_gap_with_spin_orbit_eV": 0.0, "states_at_fermi_level_with_spin_orbit_per_eV_per_atom": 0.1, "dimensions_of_bonding": 3, "is_polar": false, "nearest_neighbours_Å": {"Au–Se": 2.44, "Nb–Se": 2.59}, "neighbours": {"Au": "2 Se at 2.44 Å (180° apart)", "Nb": "6 Se at 2.59 Å and 6 Nb at 3.49 Å [NbSe₆ trigonal prism]", "Se": "1 Au at 2.44 Å and 3 Nb at 2.59 Å"}, "shortest_distances_of_other_pairs_Å": {"Au–Au": 3.49}, "lowest_mixture_of_other_formulas": [{"formula": "NbSe2", "space_group": "P6_3/mmc", "share_of_atoms": 0.75, "formation_energy_eV_per_atom": -1.006, "structure_is_from": "the Materials Project"}, {"formula": "Au", "share_of_atoms": 0.25}], "energy_above_that_mixture_meV_per_atom": 64}, "notes_on_the_results": {"notes": ["The states at the Fermi level are averaged over about 0.1 eV. Its bands overlap so little that this average may be what gives it most of them, so they and the Sommerfeld coefficient are only rough.", "Through its 6 Se, Nb shares edges with 6 Nb. That count leaves out Au.", "No lower state came from starting with parallel spins.", "It has no gap, as the valence and conduction bands overlap, by at least 0.12 eV.", "With spin–orbit coupling it has no gap, as the valence and conduction bands overlap by at least 0.20 eV. Without it there is none, as they overlap by at least 0.12 eV. The two overlaps come from different k-points, so a change in them needn't all be the coupling's.", "Its bands, in r²SCAN, touch or overlap only slightly, and that functional can close a real gap."]}, "run_times": {"relaxation_and_ground_state": ["The learned potential PET-MAD, first guess at the structure, which DFT may not use (8 atoms): 13 s on 4 vCPUs (AMD EPYC).", "Our DFT code, r²SCAN single point, 5 runs (8 atoms): from 5 s (300 k-points, spin-polarised, light settings) to 9 s (98 k-points, spin-polarised) on 4 vCPUs (AMD EPYC), summing to 35 s.", "Our DFT code, r²SCAN relaxation, 2 runs (8 atoms): 13 s (162 k-points, 5 steps) and 13 s (363 k-points, 4 steps) on 4 vCPUs (AMD EPYC).", "Our DFT code, r²SCAN single point with band energies, 3 runs (8 atoms, 363 k-points): from 6 s (bands at 30 k-points) to 15 s (bands at 135 k-points) on 4 vCPUs (AMD EPYC), summing to 30 s.", "Our DFT code, r²SCAN single point with band energies (8 atoms, 363 k-points, bands at 366 k-points): 9 s on 16 vCPUs (AMD EPYC).", "Our DFT code, r²SCAN single point with density of states (8 atoms, 162 k-points, 1,296-point k-mesh for the density of states): 13 s on 4 vCPUs (AMD EPYC).", "Our DFT code, r²SCAN+SOC single point with density of states (8 atoms, 162 k-points, 1,296-point k-mesh for the density of states): 15 s on 16 vCPUs (AMD EPYC).", "Our DFT code, r²SCAN+SOC single point with band energies (8 atoms, 162 k-points, bands at 11 k-points): 8 s on 16 vCPUs (AMD EPYC).", "Together these used 16 vCPU-minutes."]}}